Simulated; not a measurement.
{"formula": "MgB2H6", "space_group": "P1", "property": "relaxed structure and formation energy", "method": {"name": "r²SCAN", "program": "dft", "known_error": "On compounds other than oxides and halides in our tests, it missed measured formation enthalpies by 0.06 eV per atom and volumes by 1.6% on average. Its competing phases and elements may have used any of our builds. Put on one zero, their energies agreed within 0.13 meV per atom in nine of ten, but about one magnetic run in fifty ended in another state."}, "notes": ["A learned potential took the relaxation's first steps, and DFT finished it. No distortion of lower symmetry was looked for, except any that an order of spins or orbitals brings, so the crystal may be unstable against one.", "The hull is built from a list of measured and predicted phases of these elements, in the same method. Most of those were relaxed by a learned potential and then loosely by DFT, which in a few left the potential's cell as it was.", "The formation energy leaves out zero-point energy, which matters with so much hydrogen.", "A label such as Mg1 counts that element's sites, in the structure's order.", "The formation energy is relative to hcp Mg, α-rhombohedral B and H₂ molecules.", "The relaxed crystal is itself among the listed phases, one from the Materials Project.", "The gap in r²SCAN is typically 20 to 30% too narrow, by our tests."], "values": {"formation_energy_eV_per_atom": -0.212, "energy_above_hull_meV_per_atom": 44, "cohesive_energy_eV_per_atom": 3.33, "band_gap_eV": 6.07, "gap_is_direct": false, "least_direct_gap_eV": 6.1, "density_g_per_cm3": 0.67, "volume_Å3_per_atom": 14.38, "magnetic_order": "none", "dimensions_of_bonding": 3, "is_polar": true, "nearest_neighbours_Å": {"B–H": 1.22, "Mg–H": 1.94}, "neighbours": {"Mg1": "6 H at 1.95 to 2.04 Å", "Mg2 and Mg4": "7 H (6 at 1.94 to 2.17 and 1 at 2.44 to 2.50 Å)", "Mg3": "7 H at 1.99 to 2.23 Å", "B1, B2, B3, B4, B5, B6, B7 and B8": "3 H at 1.22 to 1.25 Å and 1 B at 1.75 to 1.77 Å", "H1, H2, H3, H4, H5, H6, H7, H8, H9, H10, H11, H13, H15, H17, H18, H19, H20, H21, H22 and H24": "1 B at 1.22 to 1.24 Å and 1 Mg at 1.94 to 2.17 Å", "H12": "1 B at 1.22 Å and 1 Mg at 2.23 Å", "H14 and H23": "1 B at 1.24 Å and 2 Mg (1 at 2.02 to 2.04 and 1 at 2.44 to 2.50 Å)", "H16": "1 B at 1.25 Å and 2 Mg at 2.04 and 2.23 Å"}, "shortest_distances_of_other_pairs_Å": {"Mg–B": 2.29, "Mg–Mg": 3.89}, "lowest_mixture_of_other_formulas": [{"formula": "Mg(BH4)2", "space_group": "I-4m2", "share_of_atoms": 0.658, "formation_energy_eV_per_atom": -0.252, "structure_is_from": "the Materials Project"}, {"formula": "MgB12H12", "space_group": "Cc", "share_of_atoms": 0.214, "formation_energy_eV_per_atom": -0.261, "structure_is_by_analogy": true}, {"formula": "MgH2", "space_group": "P4_2/mnm", "share_of_atoms": 0.128, "formation_energy_eV_per_atom": -0.265, "structure_is_from": "the Materials Project"}], "energy_above_that_mixture_meV_per_atom": 44}, "structure": {"cell": {"a": 7.566, "b": 7.892, "c": 8.718, "alpha": 91.42, "beta": 95.51, "gamma": 91.23}, "sites": [["Mg", "1a", 0, 0, 0], ["Mg", "1a", 0.0203, 0.4896, 0.7287], ["Mg", "1a", 0.5315, 0.806, 0.8695], ["Mg", "1a", 0.8503, 0.9618, 0.5017], ["B", "1a", 0.2312, 0.8456, 0.907], ["B", "1a", 0.2742, 0.6323, 0.8597], ["B", "1a", 0.6374, 0.8199, 0.6213], ["B", "1a", 0.7335, 0.8776, 0.0742], ["B", "1a", 0.8292, 0.6958, 0.634], ["B", "1a", 0.8647, 0.9687, 0.2332], ["B", "1a", 0.9514, 0.2326, 0.8376], ["B", "1a", 0.9775, 0.2065, 0.639], ["H", "1a", 0.0608, 0.0769, 0.6185], ["H", "1a", 0.0597, 0.3121, 0.5686], ["H", "1a", 0.0915, 0.2144, 0.9209], ["H", "1a", 0.0927, 0.8766, 0.8301], ["H", "1a", 0.1785, 0.5411, 0.9292], ["H", "1a", 0.2192, 0.8648, 0.0473], ["H", "1a", 0.2489, 0.6065, 0.7179], ["H", "1a", 0.3303, 0.9632, 0.8743], ["H", "1a", 0.423, 0.5729, 0.891], ["H", "1a", 0.5094, 0.7307, 0.6426], ["H", "1a", 0.5899, 0.885, 0.498], ["H", "1a", 0.636, 0.7652, 0.1137], ["H", "1a", 0.644, 0.9893, 0.0107], ["H", "1a", 0.651, 0.9426, 0.7138], ["H", "1a", 0.7648, 0.0572, 0.3014], ["H", "1a", 0.8133, 0.8091, 0.9715], ["H", "1a", 0.805, 0.5606, 0.5621], ["H", "1a", 0.8284, 0.2015, 0.567], ["H", "1a", 0.8354, 0.1306, 0.8642], ["H", "1a", 0.8625, 0.6707, 0.7726], ["H", "1a", 0.8926, 0.3657, 0.8867], ["H", "1a", 0.9353, 0.8577, 0.3137], ["H", "1a", 0.9714, 0.7557, 0.596], ["H", "1a", 0.9892, 0.07, 0.2159]], "relaxed_in": "r²SCAN", "before_relaxation": {"source": "a calculated one from the Materials Project", "space_group": "P1", "cell": {"a": 7.78, "b": 7.977, "c": 8.815, "alpha": 92.17, "beta": 93.77, "gamma": 92.9}, "sites": [["Mg", "1a", 0, 0, 0], ["Mg", "1a", 0.0236, 0.4885, 0.7336], ["Mg", "1a", 0.5302, 0.8042, 0.8785], ["Mg", "1a", 0.8551, 0.9559, 0.5037], ["B", "1a", 0.2361, 0.852, 0.913], ["B", "1a", 0.2692, 0.6379, 0.8671], ["B", "1a", 0.6529, 0.8054, 0.6323], ["B", "1a", 0.7356, 0.8728, 0.0766], ["B", "1a", 0.8452, 0.6944, 0.6376], ["B", "1a", 0.8632, 0.9645, 0.2345], ["B", "1a", 0.9529, 0.2305, 0.8398], ["B", "1a", 0.9798, 0.2043, 0.6422], ["H", "1a", 0.0612, 0.0779, 0.6192], ["H", "1a", 0.0611, 0.3105, 0.5713], ["H", "1a", 0.0891, 0.2172, 0.9201], ["H", "1a", 0.1099, 0.8864, 0.8315], ["H", "1a", 0.1681, 0.5509, 0.9348], ["H", "1a", 0.2142, 0.8726, 0.051], ["H", "1a", 0.2515, 0.6092, 0.7262], ["H", "1a", 0.3427, 0.9667, 0.8868], ["H", "1a", 0.409, 0.5753, 0.9011], ["H", "1a", 0.5329, 0.7083, 0.6579], ["H", "1a", 0.6008, 0.8651, 0.5115], ["H", "1a", 0.6415, 0.7576, 0.1152], ["H", "1a", 0.6488, 0.9836, 0.0196], ["H", "1a", 0.6624, 0.9299, 0.7231], ["H", "1a", 0.7656, 0.048, 0.3073], ["H", "1a", 0.8139, 0.8094, 0.9709], ["H", "1a", 0.8221, 0.5571, 0.5694], ["H", "1a", 0.8352, 0.1957, 0.5726], ["H", "1a", 0.8392, 0.1272, 0.8684], ["H", "1a", 0.8819, 0.6778, 0.7748], ["H", "1a", 0.8954, 0.3615, 0.8911], ["H", "1a", 0.9328, 0.8549, 0.3094], ["H", "1a", 0.9804, 0.7585, 0.5912], ["H", "1a", 0.9842, 0.0694, 0.2167]]}}, "notes_on_the_results": {"notes": ["Through its 6 to 7 H, each Mg shares a face with 0 to 1 B, edges with 1 to 3 B, and corners with 1 to 2 Mg and 1 to 2 B. Through its 3 H, each B shares a face with 0 to 1 Mg, edges with 0 to 2 Mg, and a corner with 0 to 1 Mg.", "Another structure of this formula, one from the Materials Project in space group P2_1/c, lies 5 meV per atom below the crystal. That structure has a formation energy of −0.217 eV per atom and 16.9 Å³ per atom, and is listed with 36 atoms in its primitive cell. On its own mesh of k-points, that structure's gap is 6.3 eV in r²SCAN.", "No moments survive from a start with parallel spins.", "The band gap is indirect, from the zone-boundary point k = (−0.5, 0.5, 0.5) to a point near k = (−0.07, 0.21, 0.25). The least direct gap lies at a point near k = (−0.03, 0.2, 0.31). Here k is in the reciprocal axes of the conventional cell."]}, "run_times": {"relaxation_and_ground_state": ["The learned potential PET-MAD, first guess at the structure, which DFT may not use (36 atoms): 17 s on 4 vCPUs (AMD EPYC).", "r²SCAN single point, 2 runs (36 atoms): 19 s (3×3×3 k-mesh, spin-polarised) and 23 s (80 k-points) on 16 vCPUs (Intel Xeon).", "r²SCAN relaxation (36 atoms, 3×3×3 k-mesh, 7 steps): 49 s on 16 vCPUs (Intel Xeon).", "r²SCAN single point with band energies, 3 runs (36 atoms, 3×3×3 k-mesh): from 24 s (bands at 30 k-points) to 42 s (bands at 75 k-points) on 16 vCPUs (Intel Xeon), summing to 99 s.", "Together these used 52 vCPU-minutes."]}}